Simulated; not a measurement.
{"formula": "CoPtSnO6", "space_group": "P4_2nm", "property": "magnetic moments under pressure", "method": {"name": "r²SCAN+U (U = 2.3 eV on Co), from cells of slightly less and more volume with the shape and atoms relaxed, at 0 K", "program": "dft", "known_error": "In our tests of r²SCAN on three strongly magnetic metals, the net moment's fall with pressure was within 12% of the measured one in two of them, but three times too small in YFe₂, and in 29 crystals whose d ln m/d ln V was 1 or more, another meta-GGA found no magnetic order in half, and typically differed by a factor of two in the rest."}, "notes": ["The values leave out spin–orbit coupling.", "The remaining notes are on the crystal's structure and ground state.", "r²SCAN+U can choose the wrong magnetic order, or give one to a crystal that really has none."], "caution": "The crystal's structure or ground state is in some doubt; see the notes after the results.", "values": {"log_moment_slope_with_log_volume": 0.29, "hydrostatic_bulk_modulus_GPa": 217}, "structure": {"cell": {"a": 4.582, "c": 9.461}, "sites": [["Co", "2a", 0, 0, 0], ["Pt", "2a", 0, 0, 0.3317], ["Sn", "2a", 0, 0, 0.6647], ["O", "4c", 0.1868, 0.1868, 0.1658], ["O", "4c", 0.1986, 0.1986, 0.4926], ["O", "4c", 0.2007, 0.2007, 0.8343]], "relaxed_in": "r²SCAN+U (U = 2.3 eV on Co)", "starting_structure": "a calculated one from the Alexandria database"}, "ground_state": {"method": "r²SCAN+U", "program": "dft", "energy_above_hull_meV_per_atom": 83, "magnetic_order": "antiferromagnetic", "kind_of_order_is_decided_in_this_method": false}, "notes_on_the_results": {"notes": ["With 2% less and more volume (steps of 0.02 in ln V), and the shape and atoms relaxed, in the same magnetic order, the pressure changes by +4.54 and −4.14 GPa, which is a bulk modulus of 217 GPa. Each 1% of volume changes a by 0.39% and c by 0.22%.", "The integral of the spin density's size, which is 0.51 μB per atom, changes by −0.64% when squeezed and by +0.54% when stretched, so d ln m/d ln V is 0.29.", "The remaining notes are on the crystal's structure and ground state.", "The magnetic order is undecided, since the lowest states are too close to rank with confidence.", "The crystal comes out as a metal with its U, which suits insulators: a U favours moments, and an order of charges or orbitals that would open a gap can be missed."]}, "run_times": {"this_property": ["r²SCAN+U relaxation in a fixed cell, 5 runs (36 atoms, 243 k-points, spin-polarised): from 49 s (1 step) to 1.8 min (4 steps) on 16 vCPUs (AMD EPYC), summing to 5.8 min."]}}